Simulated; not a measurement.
{"formula": "Ni2Pd2Pt", "space_group": "Immm", "property": "optical response and colour of a metal", "method": {"name": "r²SCAN", "program": "dft", "known_error": "In our tests on 21 metals, its reflectance near 633 nm missed the measured one by 4 percentage points in the median, but by 19 to 28 in copper, TiN and AuAl₂, and in an earlier test by 38 in VN."}, "notes": ["The spectrum is that of independent particles, without local fields or spin–orbit coupling. The free electrons' damping isn't calculated, but taken as 0.1 eV. The transitions between bands are smeared by 0.1 eV, and their lifetimes, which would smooth peaks and dips, are left out.", "A reflectance is a flat surface's at normal incidence, and the colour is that of its mirror reflection in daylight. They and ε are means over polarisations. The film is free-standing and has that mean ε, and the sunlight is AM1.5G. The sphere is far smaller than the wavelength, and a value for a range is a mean over photon energy.", "These are the figures of the magnetic order that is given, and can change much with that order. The plasma energy and colour can be far off if the moments are false.", "The lowest plasmon is taken as the first energy at which ε₁ rises through zero with an ε₂ under 2, or under 5 if that zero is sharp.", "The remaining notes are on the crystal's structure and ground state.", "r²SCAN can give a metal moments that are too large, or that the real one lacks, and can choose the wrong order."], "values": {"unscreened_plasma_energy_of_free_electrons_eV": 5.57, "least_unscreened_plasma_energy_over_polarisations_eV": 4.62, "polarisation_of_plasmon_and_onset": "along a", "lowest_plasmon_eV": null, "interband_onset_eV": null, "reflectance_percent": {"450 nm": 63, "550 nm": 67, "633 nm": 71, "650 nm": 72}, "permittivity_at_633_nm": {"ε1": -15, "ε2": 20}, "interband_ε2": {"0.5 eV": 122, "0.75 eV": 68, "1 eV": 51, "1.25 eV": 39, "1.5 eV": 30, "2 eV": 19, "3 eV": 12, "5 eV": 5.1}, "plasmonic_quality_−ε1/ε2_at_633_nm": 0.77, "colour_CIELAB": {"L*": 86, "a*": 1, "b*": 4, "C*": 4}, "sunlight_absorbed_by_an_opaque_piece_percent": 27, "daylight_through_a_10_nm_film_percent": 21, "width_of_hyperbolic_range_eV": 0.0, "absorption_of_a_small_sphere_in_water_um2_per_um3": {"400 to 700 nm": 15, "700 to 1350 nm": 2.9}, "mean_interband_ε2_from_800_to_2500_nm": 56}, "structure": {"cell": {"a": 2.721, "b": 3.604, "c": 13.711}, "sites": [["Ni", "4i", 0, 0, 0.4032], ["Pd", "4i", 0, 0, 0.1949], ["Pt", "2a", 0, 0, 0]], "relaxed_in": "r²SCAN", "starting_structure": "a calculated one from the Alexandria database"}, "ground_state": {"method": "r²SCAN", "program": "dft", "energy_above_hull_meV_per_atom": 28, "magnetic_order": "ferromagnetic"}, "notes_on_the_results": {"notes": ["The free electrons' plasma energy is 5.57 eV (6.4 along a, 5.5 along b and 4.6 along c). The plasmon is given for light polarised along a, where the crystal conducts best. That polarisation's ε₁ first rises through zero at 7.68 eV, but with an ε₂ of 2.5 that is too damped to count as a plasmon. With such a loss a zero counts only if its width is under a fifth of its energy, and this one's width is 5.93 eV. That polarisation has no plasmon up to 24 eV.", "For light polarised along a, the ε₂ of the transitions between bands is already over 1 at 0.3 eV, the lowest energy that is looked at, so no onset is given.", "The absorption of a small sphere of it in water has no strong, clear peak between 0.5 and 5 eV, but rises to 100 μm² per μm³ by 5 eV. The sphere's plasmon needs ε₁ near −3.5 and a small ε₂.", "From 7.50 eV to 7.77 eV, ε₁ is negative for one polarisation and positive for another. But to count as hyperbolic it has to be larger in size than ε₂ in both, and no such range is 0.05 eV wide. Within that stretch it comes nearest at 7.64 eV, where ε is −0.03 + 2.5i along a, 0.11 + 2.7i along b and −0.10 + 2.7i along c."]}, "run_times": {"this_property": ["r²SCAN single point with independent-particle optics (5 atoms, 1,280 k-points, 640-point k-mesh for the optics, 96 bands, k·p interpolation between the k-points, spin-polarised): 3.4 min on 4 vCPUs (AMD EPYC)."]}}